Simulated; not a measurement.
{"formula": "Cu(O2)F3", "space_group": "P2/m", "property": "surface energy and band edges", "of": {"face": "(0 0 1)", "terminations": ["F, with CuF at 1.24 Å beneath it as cut", "O, with O at 0.15 Å beneath it as cut"]}, "method": {"name": "r²SCAN+rVV10 on a slab, with HSE06 for the band edges that are marked so", "program": "dft", "known_error": "Magnets with a gap are untested, and on ten faces of other crystals ionisation energies were on average 0.8 eV too low in r²SCAN and 0.4 eV off in HSE06, and up to 1.7 and 1.1 too low."}, "notes": ["The slab was started in the crystal's magnetic order, and no other was tried at the face.", "Layers, chains or molecules can stay where the learned potential left them, with forces under the limit, so the outer atoms' moves are unsure.", "The moments are sizes, for each element's outermost atoms, however deep those lie. Each is within a sphere whose radius is about 0.4 of its atom's shortest bond, so a change in that bond at the face changes the value by that alone.", "The cut breaks no bond between nearest neighbours.", "The slab's two sides differ, so its energy and stress are their means, and any pair of numbers is in the order of the terminations.", "The slab's atoms weren't shaken in DFT, so any distortion that orders the orbitals at the face may have been missed. In our tests with a U on six faces whose ions have a choice of orbitals, shaking lowered two surface energies, by 12 and 23%.", "The slab is bare and stoichiometric. A learned potential (PET-OMat) chose its cut and starting positions, from which r²SCAN+rVV10 relaxed it, with its middle held. A reconstruction may have been missed.", "The remaining notes are on the crystal's structure and ground state.", "Without a U, the gap in r²SCAN+rVV10 of a compound with moments on an open d shell can be several times too narrow.", "r²SCAN+rVV10 can choose the wrong magnetic order, or give one to a crystal that really has none."], "caution": "Some of these results are doubtful; see the notes after them.", "values": {"mean_surface_energy_J_per_m2": 0.15, "cleavage_energy_meV_per_A2": 19.1, "ionisation_energy_eV": [8.64, 7.12], "electron_affinity_eV": [8.35, 6.83], "ionisation_energy_hse06_eV": [8.75, 8.27], "electron_affinity_hse06_eV": [7.87, 7.39], "mean_tensile_surface_stress_averaged_over_directions_N_per_m": 0.1, "outer_atoms_move_out_from_slab_middle_A": [{"F": -0.01}, {"O": 0.02}], "moment_within_spheres_of_topmost_atoms_μB": [{"Cu": 1.12, "O": 0.52}, {"Cu": 1.1, "O": 0.54}], "their_moment_within_spheres_in_the_crystal_μB": [{"Cu": 1.09, "O": 0.51}, {"Cu": 1.09, "O": 0.51}]}, "structure": {"cell": {"a": 3.765, "b": 2.898, "c": 6.65, "beta": 96.1}, "sites": [["Cu", "1a", 0, 0, 0], ["O", "2m", 0.3454, 0, 0.5116], ["F", "1d", 0.5, 0, 0], ["F", "2n", 0.0374, 0.5, 0.1875]], "relaxed_in": "r²SCAN+rVV10", "starting_structure": "a calculated one from the Alexandria database", "slab": {"atoms": 36, "thickness_A": 19.8, "surface_cell": {"a": 4.75, "b": 4.75, "gamma": 104.8}}}, "ground_state": {"method": "r²SCAN+rVV10", "program": "dft", "energy_above_hull_meV_per_atom": 26, "magnetic_order": "antiferromagnetic"}, "notes_on_the_results": {"notes": ["HSE06 changes the step in potential across the face by 0.7 eV, far more than usual, so its band edges are less sure.", "The remaining notes are on the crystal's structure and ground state.", "The crystal's relaxation began in space group P-1 with 6 atoms in the primitive cell, and ended within 0.03 Å of the higher symmetry of space group P2/m."]}, "run_times": {"this_property": ["The learned potential PET-OMat, first guess at the structure, which DFT may not use (12 atoms): 11 s on 4 vCPUs (AMD EPYC).", "The learned potential PET-OMat, screening and relaxations of candidate slabs, 3 runs (at most 96 atoms): from 3.2 min (1 face) to 10 min (13 faces) on 16 vCPUs (AMD EPYC), summing to 18 min.", "r²SCAN+rVV10 single point, 13 runs (spin-polarised): from 11 s (12 atoms, 6×6×6 k-mesh) to 16 min (120 atoms, 40 k-points, cell with vacuum) on 16 vCPUs (AMD EPYC), summing to 31 min.", "r²SCAN+rVV10 relaxation in a fixed cell, 7 runs (spin-polarised, cell with vacuum): from 26 s (36 atoms, 25 k-points, 2 steps) to 19 min (120 atoms, 20 k-points, 7 steps) on 16 vCPUs (AMD EPYC), summing to 52 min.", "r²SCAN+rVV10 single point with band energies, 4 runs (spin-polarised): from 8 s (12 atoms, 147 k-points, bands at 1 k-point) to 20 min (120 atoms, 40 k-points, bands at 17 k-points, cell with vacuum) on 16 vCPUs (AMD EPYC), summing to 28 min.", "r²SCAN+rVV10 single point with band energies (12 atoms, 63 k-points, bands at 1 k-point, spin-polarised): 14 s on 4 vCPUs (AMD EPYC).", "HSE06 single point with band energies, 2 runs (12 atoms, 63 k-points, bands at 9 k-points, spin-polarised): 29 to 35 s each on 16 vCPUs (AMD EPYC).", "PBEsol+U single point, 6 runs (12 atoms, 18 k-points, spin-polarised): 6 to 10 s each on 4 vCPUs (AMD EPYC), summing to 48 s.", "PBEsol+U search for the lowest filling of the orbitals (12 atoms, 18 k-points, spin-polarised, light settings): 60 s on 4 vCPUs (AMD EPYC).", "HSE06 single point with band energies (12 atoms, 63 k-points, bands at 8 k-points, spin-polarised): 41 s on 16 vCPUs (AMD EPYC).", "HSE06 single point, 2 runs (spin-polarised, cell with vacuum): 73 s (24 atoms, 16 k-points) and 9.3 min (96 atoms, 4 k-points) on 16 vCPUs (AMD EPYC).", "Together these used 38 vCPU-hours.", "These runs were for 3 cuts of its faces together."]}}